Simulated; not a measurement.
{"material": "amorphous Hf₈₄Zr₁₆ oxide", "nominal_atomic_percent": {"Hf": 28.0, "O": 66.67, "Zr": 5.33}, "how_its_cells_were_made": "The learned potential PET-MAD-S 1.6 cooled 6 melts of about 100 atoms (starting temperature 4200 to 4400 K) at 93 to 97 K/ps, with its pressure corrected to DFT's, to 45% of their starting temperature, and then to 300 K in a few ps. VASP, in r²SCAN+rVV10 without spin, then relaxed each glass's atoms and volume at 0 K. Springs kept the hot anions from pairing. So fast a quench leaves more disorder than a real glass has, and the composition may really crystallise or unmix.", "cell": "Number 1 of 6. One cell's values scatter about the glass's.", "atoms_in_the_cell": {"Hf": 28, "O": 66, "Zr": 5}, "structure": {"method": "A learned potential's quench, last relaxed in r²SCAN+rVV10 by our DFT code.", "cubic_cell_side_angstrom": 10.785, "positions_angstrom": {"Hf": [[0.15, 5.35, 9.66], [3.4, 3.59, 3.84], [6.53, 8.89, 5.78], [5.33, 0.62, 0.01], [2.3, 4.82, 7.36], [2.46, 3.13, 10.7], [3.5, 5.91, 1.44], [2.45, 9.14, 1.17], [10.46, 4.98, 1.99], [8.24, 2.94, 10.4], [3.25, 0.08, 3.99], [5.85, 3.69, 6.82], [6.04, 9.05, 2.17], [8.82, 1.5, 5.66], [10.77, 0.38, 10.2], [7.29, 5.64, 1.31], [4.55, 8.7, 9.62], [7.81, 7.01, 8.64], [5.25, 5.26, 9.6], [0.06, 7.17, 7.04], [5.99, 5.88, 4.39], [1.1, 7.4, 3.89], [0.49, 1.33, 2.51], [0.43, 3.56, 4.89], [4.69, 0.26, 7.1], [8.3, 0.33, 2.51], [9.72, 8.26, 0.38], [8.78, 4.48, 6.93]], "O": [[0.8, 5.37, 3.69], [3.4, 4.96, 10.34], [1.98, 6.69, 5.9], [10.23, 7.68, 5.07], [10.74, 6.51, 0.56], [6.96, 1.41, 9.88], [6.61, 4.16, 10.62], [6.2, 0.39, 1.92], [0.12, 1.86, 6.0], [2.26, 8.97, 4.48], [7.69, 2.6, 7.1], [4.71, 2.15, 7.35], [7.82, 2.17, 1.59], [10.55, 8.21, 2.56], [9.39, 0.07, 7.03], [9.39, 1.56, 9.39], [0.81, 4.26, 0.46], [2.97, 3.92, 1.85], [5.68, 7.13, 9.05], [8.0, 7.02, 10.72], [1.84, 10.6, 2.55], [4.73, 9.9, 5.29], [4.37, 1.76, 3.39], [8.91, 4.39, 0.86], [2.39, 3.93, 5.56], [5.53, 10.52, 8.9], [8.89, 6.46, 7.03], [2.27, 7.33, 2.22], [6.92, 5.05, 8.2], [4.24, 2.22, 10.78], [7.38, 1.52, 4.18], [9.35, 4.31, 9.0], [4.15, 9.47, 2.6], [9.94, 7.27, 9.05], [0.12, 4.88, 6.61], [1.87, 2.1, 3.88], [7.48, 7.3, 5.1], [7.4, 8.73, 7.7], [5.14, 3.72, 4.9], [1.21, 1.62, 0.57], [9.21, 3.47, 5.19], [0.71, 9.32, 0.13], [3.77, 9.17, 7.79], [1.02, 8.93, 7.0], [8.86, 6.12, 2.67], [7.11, 4.87, 5.7], [1.44, 6.33, 8.41], [4.3, 4.82, 7.73], [3.34, 7.65, 0.01], [6.71, 0.1, 6.6], [8.29, 9.12, 1.78], [2.74, 0.36, 6.03], [10.53, 3.16, 2.91], [4.1, 5.59, 3.43], [5.95, 9.2, 0.23], [9.85, 0.49, 1.29], [1.29, 0.59, 8.7], [5.0, 7.36, 5.63], [7.31, 9.58, 3.96], [6.54, 7.17, 2.76], [9.1, 9.77, 9.8], [9.78, 0.59, 3.89], [5.35, 6.12, 0.76], [6.56, 4.47, 2.84], [1.62, 3.7, 8.85], [3.56, 10.26, 10.7]], "Zr": [[0.85, 0.17, 6.91], [8.74, 7.91, 3.59], [3.19, 8.3, 6.09], [6.28, 2.49, 2.96], [7.88, 0.04, 8.5]]}}, "density": {"method": "The volume that VASP's r²SCAN+rVV10 gave after the learned potential's quench.", "known_error": "It was 4% from the measured density (root mean square) in 45 oxide glasses and dense films.", "g_per_cm3": 8.62}, "thermal_conductivity": {"method": "Calculated by the harmonic theory of Allen and Feldman, in r²SCAN+rVV10 without spin, by our plane-wave PAW DFT code. That relaxed the cell's atoms again at its volume, to 0.003 eV/Å, and found its force constants by perturbation theory, at 500 eV and Γ. They were interpolated to 4×4×4 wavevectors, with the long-ranged forces of the Born charges. A mode's diffusivity sums its couplings to the others by the heat flux, and we gave that sum's delta function a Gaussian's standard deviation of 1.1 meV, which is four spacings of the lower half of the modes. The modes have Bose–Einstein statistics, and the structure is frozen at every temperature. Anharmonicity, the long free paths of sound waves, any electrons' heat and a film's interfaces are left out.", "known_error": "It usually reads low, and it failed its check on films. For about 55 bulk oxide glasses at room temperature, it gave a median 0.8 of the measured value, and 0.65 to 1.1 for eight in ten. About a quarter of those were measured as diffusivities, which we multiplied by our own heat capacities. For 19 oxide and nitride films the median was 0.8 too, but that range was 0.5 to 1.6, and it predicted the changes between one laboratory's films no better than assuming none. In–Zn and In–Ga–Zn oxides read 0.45 to 0.75, and no oxide of Hf or Zr could be checked. Other temperatures are nearly unchecked, and the cold values can be much lower still, as Si₃N₄'s was at 100 K.", "at_300_k_w_per_m_k": 0.859, "along_x_y_and_z_at_300_k_w_per_m_k": [0.873, 0.797, 0.908], "by_temperature_w_per_m_k": {"100 K": 0.423, "150 K": 0.584, "200 K": 0.706, "250 K": 0.795, "300 K": 0.859, "400 K": 0.94, "500 K": 0.985, "600 K": 1.01}}, "dielectric_response": {"method": "Perturbation theory in r²SCAN+rVV10 by our DFT code, on a shifted 2×2×2 mesh, with the ions' part from the harmonic modes at Γ. One soft mode can dominate that part in a cell.", "known_error": "These weren't themselves checked against measurements. In 356 oxide cells both constants were a median 2% above those of a method in VASP, whose static constant erred by about 25% against measured oxides. That one was 1.6 to 1.8 times too high for five of nine films with much La or Zr, and only 0.4 to 0.6 of the four highest measured constants, those of Nb₂O₅, SrTa₂O₆, LaLuO₃ and a bismuth borate.", "electronic_dielectric_constant": 4.34, "static_dielectric_constant": 17.6, "mean_born_charges_e": {"Hf": 4.99, "O": -2.49, "Zr": 4.96}}, "run_times": ["r²SCAN+rVV10 relaxation, perturbation theory with a field and Allen–Feldman sums in our DFT code (99 atoms): 892 s on 16 vCPUs (AMD EPYC)."]}